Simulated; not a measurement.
{"formula": "Mg4RhSn2", "space_group": "Cmmm", "property": "relaxed structure and formation energy", "method": {"name": "r²SCAN", "program": "dft", "known_error": "On alloys and other crystals with few anions or none in our tests, it missed measured formation enthalpies by 0.05 eV per atom and volumes by 1.5% on average. Its competing phases and elements may have used any of our builds. Put on one zero, their energies agreed within 0.13 meV per atom in nine of ten, but about one magnetic run in fifty ended in another state."}, "notes": ["A learned potential took the relaxation's first steps, and DFT finished it. No distortion of lower symmetry was looked for, except any that an order of spins or orbitals brings, so the crystal may be unstable against one.", "The values with spin–orbit coupling rest on a further run, with no atom moved. All the others leave it out.", "The hull is built from a list of measured and predicted phases of these elements, in the same method. Most of those were relaxed by a learned potential and then loosely by DFT, which in a few left the potential's cell as it was.", "In our tests the cohesive energies of 22 transition metals missed by 0.4 eV per atom on average, and a compound carries its elements' errors in proportion.", "The states at the Fermi level are averaged over about 0.1 eV.", "A label such as Mg1 counts that element's sites, in the structure's order.", "The formation energy is relative to hcp Mg, fcc Rh and grey Sn.", "Our list of phases has no other structure of this formula, so none was compared.", "r²SCAN puts grey tin, the reference for Sn, about 0.1 eV per atom too far below white tin, the metal (against the real difference in Mehl et al., arXiv:2010.07168). So a metal's formation energy can be about 0.1 eV too high for each Sn atom, as our fit to measured intermetallics also finds, with a wide scatter. That changes its energy above the hull only where elemental Sn is a competing phase."], "structure": {"cell": {"a": 8.069, "b": 8.411, "c": 4.336}, "sites": [["Mg", "4e", 0.25, 0.25, 0], ["Mg", "4h", 0.2781, 0, 0.5], ["Rh", "2a", 0, 0, 0], ["Sn", "4j", 0, 0.2184, 0.5]], "relaxed_in": "r²SCAN", "before_relaxation": {"source": "a calculated one from the Alexandria database", "space_group": "Cmmm", "cell": {"a": 8.028, "b": 8.472, "c": 4.402}, "sites": [["Mg", "4e", 0.25, 0.25, 0], ["Mg", "4h", 0.2842, 0, 0.5], ["Rh", "2a", 0, 0, 0], ["Sn", "4j", 0, 0.2159, 0.5]]}}, "values": {"formation_energy_eV_per_atom": -0.274, "energy_above_hull_meV_per_atom": 112, "cohesive_energy_eV_per_atom": 2.96, "band_gap_eV": 0.0, "states_at_fermi_level_per_eV_per_atom": 0.28, "unenhanced_sommerfeld_coefficient_mJ_per_K2_per_mol_of_atoms": 0.65, "density_g_per_cm3": 4.94, "volume_Å3_per_atom": 21.02, "magnetic_order": "none", "formation_energy_with_spin_orbit_eV_per_atom": -0.273, "band_gap_with_spin_orbit_eV": 0.0, "states_at_fermi_level_with_spin_orbit_per_eV_per_atom": 0.28, "dimensions_of_bonding": 3, "is_polar": false, "nearest_neighbours_Å": {"Rh–Sn": 2.84, "Mg–Sn": 2.9, "Mg–Rh": 2.91}, "neighbours": {"Mg1": "2 Rh at 2.91 Å, 4 Sn at 2.97 Å and 4 Mg at 3.03 Å", "Mg2": "4 Sn (2 at 2.90 and 2 at 2.97 Å), 5 Mg (4 at 3.03 and 1 at 3.58 Å) and 2 Rh at 3.12 Å", "Rh": "4 Sn at 2.84 Å and 8 Mg (4 at 2.91 and 4 at 3.12 Å)", "Sn": "2 Rh at 2.84 Å and 8 Mg (2 at 2.90 and 6 at 2.97 Å)"}, "shortest_distances_of_other_pairs_Å": {"Sn–Sn": 3.67}, "lowest_mixture_of_other_formulas": [{"formula": "Mg2RhSn", "space_group": "P6_3/mmc", "share_of_atoms": 0.571, "formation_energy_eV_per_atom": -0.479, "structure_is_from": "OQMD"}, {"formula": "Mg2Sn", "space_group": "Fm-3m", "share_of_atoms": 0.429, "formation_energy_eV_per_atom": -0.26, "structure_is_from": "the Materials Project"}], "energy_above_that_mixture_meV_per_atom": 112}, "notes_on_the_results": {"notes": ["No lower state came from starting with parallel or opposed spins."]}, "run_times": {"relaxation_and_ground_state": ["The learned potential PET-MAD, first guess at the structure, which DFT may not use (7 atoms): 10 s on 4 vCPUs (AMD EPYC).", "r²SCAN single point, 9 runs: from 6 s (7 atoms, 216 k-points, light settings) to 14 s (7 atoms, 588 k-points) on 4 vCPUs (AMD EPYC), summing to 92 s.", "r²SCAN single point (14 atoms, 128 k-points, spin-polarised, light settings): 9 s on 16 vCPUs (AMD EPYC).", "r²SCAN relaxation, 2 runs (7 atoms): 11 s (588 k-points, 4 steps) and 18 s (250 k-points, 7 steps) on 16 vCPUs.", "r²SCAN single point with band energies (7 atoms, 300 k-points, bands at 240 k-points): 7 s on 16 vCPUs (AMD EPYC).", "r²SCAN single point with density of states (7 atoms, 128 k-points, 1,024-point k-mesh for the density of states): 9 s on 4 vCPUs (AMD EPYC).", "r²SCAN+SOC single point with density of states (7 atoms, 128 k-points, 1,024-point k-mesh for the density of states): 16 s on 16 vCPUs (AMD EPYC).", "Together these used 24 vCPU-minutes."]}}